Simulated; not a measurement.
{"formula": "CdSe", "space_group": "P6_3mc", "property": "point defect", "of": {"defect": "interstitial Cd"}, "method": {"name": "r²SCAN+rVV10 supercell at one k-point, searched from several starting structures in PBEsol, corrected for its size, and set against HSE06's band edges", "program": "VASP 6.6.1, with our DFT code for the band edges and the permittivity, and pydefect 0.10.1 for the correction", "known_error": "This sort of defect wasn't checked systematically, but donors' levels deeper than 0.1 eV were 0.4 eV from measured ones on average, and anion vacancies' 0.6 eV; formation energies were 0.5 eV off for Schottky and Frenkel pairs, nearly all in halides, and a like calculation of neutral oxygen vacancies was 0.8 eV off."}, "notes": ["Charges from +2 to 0 were calculated, in a supercell of 56 atoms whose images lie 11.4 Å apart. There, at one mean-value k-point, away from Γ, VASP relaxed nine defect structures with PBEsol, and then, with r²SCAN+rVV10, the best at each charge that the defect held. A relaxation stops, often at its first step in the second functional, once it is predicted to gain under 4 meV more in the first or 8 meV in the second, and that gain is counted. One that runs out of steps may have up to 50 meV left. The size correction (after Kumagai and Oba) uses a static permittivity of 9.7 to 9.9 by axis.", "Only its likeliest places were calculated, so a lower one may have been missed. Only the nearest neighbours are listed, so longer bonds may be left out.", "The remaining notes are on the crystal's structure and ground state.", "A crystal with this formula and space group has been made, but this one began from another, predicted structure, and needn't have the same arrangement of atoms."], "caution": "Some of these results are doubtful; see the notes after them.", "structure": {"cell": {"a": 4.316, "c": 14.081}, "sites": [["Cd", "2a", 0, 0, 0], ["Cd", "2b", "1/3", "2/3", 0.2501], ["Se", "2a", 0, 0, 0.1877], ["Se", "2b", "1/3", "2/3", 0.4379]], "relaxed_in": "r²SCAN+rVV10", "starting_structure": "a calculated one from the Open Quantum Materials Database"}, "values": {"host_band_gap_eV": 1.55, "stable_charges": [2, 1, 0], "further_charges_may_be_stable": true, "transition_levels": [{"charges": "+2/+1", "above_valence_band_eV": 1.49, "below_conduction_band_eV": 0.06, "kind": "shallow donor"}, {"charges": "+1/0", "above_valence_band_eV": 1.54, "below_conduction_band_eV": 0.02, "kind": "shallow donor"}], "formation_energy_with_fermi_level_at_valence_band_top_eV": {"+2": -1.04, "+1": 0.44, "0": 1.98}, "formation_energy_with_fermi_level_in_mid_gap_eV": 0.51, "growth_for_these_energies": {"favours_the_defect": "most", "chemical_potentials_from_elements_at_0_K_eV": {"Cd": 0.0}, "in_equilibrium_with": ["elemental Cd"]}, "opposite_growth": {"chemical_potentials_from_elements_at_0_K_eV": {"Cd": -1.45}, "in_equilibrium_with": ["elemental Se"], "adds_to_formation_energy_eV": 1.45}}, "ground_state": {"method": "r²SCAN+rVV10", "program": "our DFT code", "energy_above_hull_meV_per_atom": 0, "magnetic_order": "none"}, "notes_on_the_results": {"notes": ["Aligned by the mean electrostatic potential, HSE06's valence-band top lies 0.27 eV below r²SCAN+rVV10's, and its conduction-band bottom 0.24 eV above r²SCAN+rVV10's, whose gap is 1.04 eV with the supercell's settings. Unless it is said below, a deep level stays put while those edges move, so its depth changes by that edge's shift.", "The level (+2/+1) is shallow: no deeper state of its electron was found by a search that began in PBEsol, and a hydrogen-like model with a calculated band mass of 0.11 free-electron masses binds it by roughly 0.064 eV. The level (+1/0) is shallow: no deeper state of its electron was found by a search that began in PBEsol, and a hydrogen-like model with a calculated band mass of 0.11 free-electron masses binds it by roughly 0.016 eV.", "At a charge of +2, it has 4 Se at 2.66 Å and 5 Cd at 3.20 to 3.23 Å.", "At a charge of 0 it or the atoms near it can rearrange, but the best such structure that was found misses being stable by 0.37 eV where it comes nearest: it has 4 Cd at 2.83 Å and 6 Se at 3.08 to 3.13 Å.", "No run was made at a negative charge, since the search stops where PBEsol shows no level of the defect's own for more electrons, so such a state isn't ruled out.", "With the Fermi level less than 0.52 eV above the valence-band top its energy is below zero, so it would form until it had pushed the Fermi level back.", "The remaining notes are on the crystal's structure and ground state.", "At its size, the gap in r²SCAN+rVV10 is typically 20 to 40% too narrow, by our tests, and can be under half the real one."]}, "run_times": {"this_property": ["Our DFT code, r²SCAN single point, 2 runs (8 atoms): 8 s (54 k-points) and 14 s (243 k-points) on 4 vCPUs (AMD EPYC).", "Our DFT code, r²SCAN single point with band energies, 3 runs (8 atoms): from 9 s (54 k-points, bands at 3 k-points) to 13 s (54 k-points, bands at 46 k-points) on 4 vCPUs (AMD EPYC), summing to 34 s.", "Our DFT code, HSE06 single point (8 atoms, 98 k-points): 45 s on 16 vCPUs (AMD EPYC).", "Our DFT code, r²SCAN DFPT Γ-point phonons, permittivity and Born charges with their ground state (8 atoms, 147 k-points, 400-point k-mesh for the density and further k-points of its own for the field's response): 86 s on 16 vCPUs (AMD EPYC).", "pydefect, finite-size charge corrections, 8 runs: 2 to 3 s each on 4 vCPUs, summing to 17 s.", "Its runs, timed or not, include those on the perfect crystal, and any on an element, but not those behind its hull of competing phases."]}}